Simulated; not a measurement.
{"formula": "Tl2TiS4", "space_group": "Pbca", "property": "orbital make-up of the electronic states", "method": {"name": "r²SCAN+rVV10, with Löwdin's projections of the states", "program": "our DFT code", "known_error": "In our tests on 61 crystals, our DFT code and VASP agreed within 0.05 eV on a centre and 1 point on a share nine times in ten, but another choice of orbitals often changes a share by 10 to 60% of itself, and typically moves a centre by 0.1 eV, or by 0.3 for an early metal's d and 0.7 for a metal's p."}, "notes": ["Our DFT code projects the states on free atoms' orbitals, made orthogonal by Löwdin's method, and our own script averages over energy, so counts and shares are approximate.", "A shell's centre is the mean energy of the middle 80% of its filled states, over all its element's atoms, and its marks are the means around their 10% and 90% points. Its count includes its share of the bonds, so a formally empty shell has one too.", "Energies are from the valence-band top, and states are counted down to −17 eV. A shell may have gaps between its marks, so its centre is a mean and needn't be a level. Weight in a distant band can pull a mark far out, and the centre too.", "The shares of the highest filled and the lowest empty state are means over any states that are degenerate with them. Those within 0.3 eV can differ, since a flatter band nearby can outweigh that state.", "The rest of the states lies in shells that aren't named, such as most elements' outer s, or in no orbital, as between the atoms. Most metals' empty p shells aren't projected on, so their neighbours' counts and shares take in part of that weight.", "These states are calculated without spin–orbit coupling, which would split Tl 6p.", "The remaining notes are on the crystal's structure and ground state.", "The gap in r²SCAN+rVV10 is typically 20 to 30% too narrow, by our tests."], "structure": {"cell": {"a": 6.404, "b": 21.971, "c": 9.49}, "sites": [["Tl", "8c", 0.0649, 0.196, 0.07], ["Tl", "8c", 0.1746, 0.5401, 0.3547], ["Ti", "8c", 0.0274, 0.1294, 0.677], ["S", "8c", 0.0554, 0.1622, 0.427], ["S", "8c", 0.1161, 0.5833, 0.0342], ["S", "8c", 0.1586, 0.5638, 0.6734], ["S", "8c", 0.2366, 0.7026, 0.7765]], "relaxed_in": "r²SCAN+rVV10", "starting_structure": "a calculated one from the Materials Project"}, "values": {"filled_shells": {"Tl 6s": {"electrons_per_atom": 1.9, "centre_eV": -4.2, "lower_mark_eV": -6.2, "upper_mark_eV": -1.1}, "Tl 6p": {"electrons_per_atom": 0.9, "centre_eV": null, "lower_mark_eV": null, "upper_mark_eV": -1.0}, "Ti 3d": {"electrons_per_atom": 2.6, "centre_eV": -2.57, "lower_mark_eV": null, "upper_mark_eV": -0.9}, "S 3p": {"electrons_per_atom": 4.5, "centre_eV": -2.62, "lower_mark_eV": -5.4, "upper_mark_eV": -0.5}}, "shares_within_0.3_eV_of_the_valence_band_top_percent": {"S 3p": 80, "Tl 6s": 8, "Ti 3d": 6, "Tl 6p": 3, "the rest": 2}, "shares_within_0.3_eV_of_the_conduction_band_bottom_percent": {"Ti 3d": 74, "S 3p": 14, "Tl 6p": 8, "Tl 6s": 1, "the rest": 4}, "shares_of_the_highest_filled_state_percent": {"S 3p": 80, "Ti 3d": 11, "Tl 6s": 5, "Tl 6p": 1, "the rest": 2}, "shares_of_the_lowest_empty_state_percent": {"Ti 3d": 68, "Tl 6p": 13, "S 3p": 13, "Tl 6s": 1, "the rest": 6}}, "ground_state": {"method": "r²SCAN+rVV10", "program": "our DFT code", "energy_above_hull_meV_per_atom": 0, "magnetic_order": "none"}, "notes_on_the_results": {"notes": ["Part of Tl 6p lies far down, among the s bands, which pull its lower mark down to −13.2 eV, and can pull its centre too, which comes out at −4.98 eV, so neither is given as a value.", "Part of Ti 3d lies far down, among the s bands, which pull its lower mark down to −7.7 eV, so that isn't given as a value."]}, "run_times": {"this_property": ["Our DFT code, r²SCAN+rVV10 single point with density of states (56 atoms, 36 k-points, 162-point k-mesh for the density of states): 6.0 min on 16 vCPUs (Intel Xeon)."]}}